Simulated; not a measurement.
{"formula": "LaAmO4", "space_group": "R-3m", "property": "plasma frequency and Fermi velocity", "method": {"name": "r²SCAN", "program": "The DFT code and BoltzTraP2 26.3.1", "known_error": "In our tests on 28 metals, its plasma frequencies missed the measured ones by 13% in the median and were mostly too high, most of all in the magnets Fe and FeSn, at 1.7 and 2.6 times the measured."}, "notes": ["BoltzTraP2 interpolated the bands from 663 irreducible k-points. The sums over the Fermi surface are at 300 K, without spin–orbit coupling. The plasma frequency is Drude's, unscreened. All electrons are taken to have one mean free path λ, which isn't calculated. Correlations that make electrons heavier are left out.", "In reality an actinide's 5f bands are much changed by spin–orbit coupling and by correlation, which are left out, so these figures are only a rough guide wherever those bands reach the Fermi level.", "These are the figures of the magnetic order that is given, and can change much with that order.", "The remaining notes are on the crystal's structure and ground state.", "Nearly all the compounds of Am from which the hull is built are copies of like elements' compounds, so a missing competing phase is likelier than usual.", "A partly filled 5f shell has several states in r²SCAN, and a calculation can end in one that is up to 0.1 eV per atom above the lowest, with another gap and another ranking of the magnetic orders. In our tests against measurement, r²SCAN bound trivalent americium too weakly, by about 0.8 eV for each Am atom, and tetravalent by 0.4. So it can make americium divalent where it really isn't.", "r²SCAN can give a metal moments that are too large, or that the real one lacks, and can choose the wrong order."], "caution": "The crystal's structure or ground state is in some doubt; see the notes after the results.", "values": {"plasma_frequency_eV": 1.53, "rms_fermi_velocity_1e5_m_per_s": 1.84, "resistivity_times_mean_free_path_1e-16_ohm_m2": 45.3, "lowest_plasma_frequency_eV": 0.32, "highest_plasma_frequency_eV": 1.86, "resistivity_times_mean_free_path_along_best_axis_1e-16_ohm_m2": 30.7, "resistivity_times_mean_free_path_along_worst_axis_1e-16_ohm_m2": 935, "spin_polarisation_of_current_percent": 100}, "structure": {"cell": {"a": 3.919, "c": 18.818}, "sites": [["La", "3a", 0, 0, 0], ["Am", "3b", 0, 0, 0.5], ["O", "6c", 0, 0, 0.1362], ["O", "6c", 0, 0, 0.3861]], "relaxed_in": "r²SCAN", "starting_structure": "a guess, made by putting other elements into another crystal's structure, with its cell estimated from like compounds, by learned potentials and a fit to DFT's volumes"}, "ground_state": {"method": "r²SCAN", "program": "dft", "energy_above_hull_meV_per_atom": 0, "magnetic_order": "ferromagnetic"}, "notes_on_the_results": {"notes": ["The plasma frequency is 1.86 eV in the ab plane and 0.32 along c, with a root mean square of 1.53.", "The resistivity times λ is 30.7 × 10⁻¹⁶ Ω m² in the ab plane and 935 along c, with a harmonic mean of 45.3.", "The mean plasma frequency is 1.53 eV for the majority spin and 0.00 eV for the minority spin, which add in squares. In these sums the two spins have 0.37 and 0.00 states per eV and atom. With one relaxation time, the current's spin polarisation is 100%, in favour of the majority spin.", "The remaining notes are on the crystal's structure and ground state.", "The ground state's moments on americium are the spins alone, without the orbital moments that spin–orbit coupling brings. The real moments on americium, and their order, may be quite different, or they may vanish.", "r²SCAN puts the filled 5f levels of americium too high and the empty ones too low, which can close a gap, and then makes its magnetic order unreliable. Such salts are usually insulators, so the real crystal may well have a gap."]}, "run_times": {"this_property": ["r²SCAN single point with band energies, 5 runs (6 atoms, 1,350 k-points, spin-polarised): from 17 s (bands at 290 k-points) to 33 s (bands at 663 k-points) on 16 vCPUs (Intel Xeon), summing to 2.0 min.", "BoltzTraP2, band interpolation and Boltzmann transport, 3 runs (6 atoms, 3 bands): from 4 s (98 irreducible k-points) to 6 s (663 irreducible k-points) on 4 vCPUs (AMD EPYC), summing to 14 s.", "Together these used 33 vCPU-minutes."]}}